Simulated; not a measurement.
{"formula": "LiNiScF6", "space_group": "P4_2nm", "property": "orbital make-up of the electronic states", "method": {"name": "r²SCAN+U (U = 2.4 eV on Ni), with Löwdin's projections of the states", "program": "our DFT code", "known_error": "In our tests on eleven compounds of Cr to Ni, VASP's U, which acts on other orbitals than our DFT code's, gave the d states 1 to 9 points more of the valence edge, in one made the lowest empty state another band's, and moved the d states' centre up by up to 0.4 eV and the anion's p down by up to 0.6 in the five where those were compared, while another choice of orbitals often changes a share by 10 to 60% of itself."}, "notes": ["Our DFT code projects the states on free atoms' orbitals, made orthogonal by Löwdin's method, and our own script averages over energy, so counts and shares are approximate.", "A shell's centre is the mean energy of the middle 80% of its filled states, over all its element's atoms, and its marks are the means around their 10% and 90% points. Its count includes its share of the bonds, so a formally empty shell has one too.", "What a shell has below the lowest energy that is counted, as in the 2s bands of N, O and F, is left out, so its count can be short.", "Energies are from the valence-band top, and states are counted down to −12 eV. A shell may have gaps between its marks, so its centre is a mean and needn't be a level. Weight in a distant band can pull a mark far out, and the centre too.", "The U lowers the filled states of the shell that it acts on and raises the empty ones, so these figures depend on its size.", "The shares of the highest filled and the lowest empty state are means over any states that are degenerate with them. Those within 0.3 eV can differ, since a flatter band nearby can outweigh that state.", "The rest of the states lies in shells that aren't named, such as most elements' outer s, or in no orbital, as between the atoms. Most metals' empty p shells aren't projected on, so their neighbours' counts and shares take in part of that weight.", "The d shell of Sc is wide enough to take in part of the neighbours' states, so its weight in the filled states can be too high.", "The remaining notes are on the crystal's structure and ground state.", "In our tests on five chlorides and bromides, the gap in r²SCAN with a U was up to 1.5 eV too narrow. We have tested no fluoride, whose gap may be several eV too narrow.", "r²SCAN+U can choose the wrong magnetic order, or give one to a crystal that really has none."], "caution": "The crystal's structure or ground state is in some doubt; see the notes after the results.", "values": {"filled_shells": {"Ni 3d": {"electrons_per_atom": 8.1, "centre_eV": -1.37, "lower_mark_eV": -4.4, "upper_mark_eV": -0.1}, "Sc 3d": {"electrons_per_atom": 1.0, "centre_eV": -3.37, "lower_mark_eV": -4.5, "upper_mark_eV": -1.8}, "F 2p": {"electrons_per_atom": 5.7, "centre_eV": -2.72, "lower_mark_eV": -4.3, "upper_mark_eV": -1.3}}, "shares_within_0.3_eV_of_the_valence_band_top_percent": {"Ni 3d": 76, "F 2p": 23}, "shares_within_0.3_eV_of_the_conduction_band_bottom_percent": {"Ni 3d": 83, "Sc 3d": 8, "F 2p": 7, "the rest": 2}, "shares_of_the_highest_filled_state_percent": {"Ni 3d": 74, "F 2p": 25}, "shares_of_the_lowest_empty_state_percent": {"Ni 3d": 75, "Sc 3d": 20, "F 2p": 3, "the rest": 2}, "other_spins_edge_below_the_valence_band_top_eV": 0.2, "other_spins_edge_above_the_conduction_band_bottom_eV": 0.8, "top_and_bottom_have_opposite_spins": false}, "structure": {"cell": {"a": 4.715, "c": 9.242}, "sites": [["Li", "2a", 0, 0, 0], ["Ni", "2a", 0, 0, 0.3304], ["Sc", "2a", 0, 0, 0.6654], ["F", "4c", 0.1964, 0.1964, 0.4977], ["F", "4c", 0.1971, 0.1971, 0.1667], ["F", "4c", 0.2001, 0.2001, 0.8289]], "relaxed_in": "r²SCAN+U (U = 2.4 eV on Ni)", "starting_structure": "a calculated one from the Alexandria database"}, "ground_state": {"method": "r²SCAN+U", "program": "our DFT code", "energy_above_hull_meV_per_atom": 9, "magnetic_order": "ferromagnetic", "kind_of_order_is_decided_in_this_method": false}, "notes_on_the_results": {"notes": ["The remaining notes are on the crystal's structure and ground state.", "The magnetic order is undecided, since the lowest states are too close to rank with confidence.", "The gap depends on the order: in r²SCAN+U and on the same k-points, another state, with opposed spins and no net moment, has a gap that is 0.16 eV wider."]}, "run_times": {"this_property": ["Our DFT code, r²SCAN+U single point with density of states (18 atoms, 108 k-points, 864-point k-mesh for the density of states, spin-polarised): 42 s on 16 vCPUs (AMD EPYC)."]}}